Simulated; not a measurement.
{"material": "Ni2B", "structure_type": "space group I4/mcm", "space_group": "I4/mcm (140)", "method": "Plane-wave PAW DFT, on a perfect, fully ordered crystal. r²SCAN, PBEsol and RPBE each relaxed it at 0 K within its space group, and searched its primitive cell for a lower electronic or magnetic state. Each keeps its own lattice. The main method is r²SCAN, whose lattice and moments any further method takes, with no such search. Spin–orbit coupling is left out unless it's named. The linearised Boltzmann equation was solved with harmonic phonons and their couplings from density-functional perturbation theory. It leaves out thermal expansion, anharmonicity, defects, and scattering by other electrons or by spins. A mean resistivity is that of the mean conductivity. A mean free path is the Fermi surface's ρλ over the resistivity, unless it's weighted by the current.", "lab_check": "This method missed its lab check. At room temperature the main method differed from the measured phonon-limited resistivities of 10 compounds by a factor of 1.6 on average (7 too low). Studies of one compound can differ by 70%. It differed from 16 less certain values, most of which include defects' resistance, by a factor of 1.9 on average (15 too low).", "conventional_cell_by_method": {"r²SCAN": {"a_A": 4.9272, "c_A": 4.2122}, "PBEsol": {"a_A": 4.9192, "c_A": 4.2095}, "RPBE": {"a_A": 5.0109, "c_A": 4.2995}}, "primitive_cell_in_r²SCAN": {"vectors_A": [[-2.4636, 2.4636, 2.1061], [2.4636, -2.4636, 2.1061], [2.4636, 2.4636, -2.1061]], "fractional_sites": [["Ni", 0.669, 0.169, 0.838], ["Ni", 0.331, 0.831, 0.162], ["Ni", 0.169, 0.331, 0.5], ["Ni", 0.831, 0.669, 0.5], ["B", 0.25, 0.25, 0.0], ["B", 0.75, 0.75, 0.0]]}, "by_method": {"r²SCAN": {"resistivity_uohm_cm": {"295 K": {"along a": 9.46, "along c": 6.05, "mean": 7.97}, "373 K": {"along a": 12.7, "along c": 8.11, "mean": 10.7}, "673 K": {"along a": 24.8, "along c": 15.9, "mean": 20.9}}, "at_295_K": {"mean_free_path_nm": {"along a": 9.73, "along c": 9.67}, "current_weighted_mean_free_path_nm": {"along a": 11.1, "along c": 11.2}}, "on_the_0_K_Fermi_surface": {"electron_phonon_coupling": 0.206, "transport_coupling": {"along a": 0.208, "along c": 0.2}, "log_mean_phonon_meV": 28.2, "squared_plasma_energy_eV2": {"along a": 22.1, "along c": 33.2}}}, "PBEsol": {"resistivity_uohm_cm": {"295 K": {"along a": 9.43, "along c": 5.98, "mean": 7.91}, "373 K": {"along a": 12.6, "along c": 8.01, "mean": 10.6}, "673 K": {"along a": 24.8, "along c": 15.7, "mean": 20.8}}, "at_295_K": {"mean_free_path_nm": {"along a": 9.74, "along c": 9.76}, "current_weighted_mean_free_path_nm": {"along a": 11.2, "along c": 11.3}}, "on_the_0_K_Fermi_surface": {"electron_phonon_coupling": 0.198, "transport_coupling": {"along a": 0.199, "along c": 0.19}, "log_mean_phonon_meV": 28.2, "squared_plasma_energy_eV2": {"along a": 21.2, "along c": 32.0}}}, "RPBE": {"resistivity_uohm_cm": {"295 K": {"along a": 10.9, "along c": 7.25, "mean": 9.31}, "373 K": {"along a": 14.5, "along c": 9.65, "mean": 12.4}, "673 K": {"along a": 28.1, "along c": 18.7, "mean": 24.1}}, "at_295_K": {"mean_free_path_nm": {"along a": 8.6, "along c": 8.46}, "current_weighted_mean_free_path_nm": {"along a": 9.72, "along c": 9.67}}, "on_the_0_K_Fermi_surface": {"electron_phonon_coupling": 0.211, "transport_coupling": {"along a": 0.213, "along c": 0.205}, "log_mean_phonon_meV": 26.1, "squared_plasma_energy_eV2": {"along a": 20.0, "along c": 28.9}}}}, "mean_resistivity_at_295_K": {"range_across_methods_as_percent_of_their_mean": 17.0, "over_copper's_in_the_same_functional": {"r²SCAN": 4.8, "PBEsol": 4.88, "RPBE": 4.99}}, "convergence_in_r²SCAN_at_295_K": {"meshes": {"electrons": [20, 20, 20], "phonons": [4, 4, 4], "scattering": [20, 20, 20]}, "compared_with": {"electrons": [30, 30, 30], "phonons": [6, 6, 6], "scattering": [28, 28, 28]}, "largest_change_of_the_resistivity_along_an_axis_percent": 0.1}, "run_times": ["r²SCAN relaxation of the crystal, with a search for lower electronic states, in the DFT code (6 atoms): 422 s on 32 vCPUs (Intel Xeon).", "PBEsol relaxation of the crystal, with a search for lower electronic states, in the DFT code (6 atoms): 337 s on 32 vCPUs (Intel Xeon).", "RPBE relaxation of the crystal, with a search for lower electronic states, in the DFT code (6 atoms): 438 s on 32 vCPUs (Intel Xeon).", "r²SCAN phonons and phonon-limited resistivity, in the DFT code, 2 runs (6 atoms): 2,844 to 3,300 s each on 32 vCPUs (AMD EPYC 9755).", "PBEsol phonons and phonon-limited resistivity, in the DFT code, 2 runs (6 atoms): 852 to 1,829 s each on 32 vCPUs (AMD EPYC, AMD EPYC 9755).", "RPBE phonons and phonon-limited resistivity, in the DFT code, 2 runs (6 atoms): 1,007 to 2,661 s each on 32 vCPUs (AMD EPYC, AMD EPYC 9755).", "r²SCAN phonons and phonon-limited resistivity, in the DFT code (6 atoms): 521 s on one H100."]}